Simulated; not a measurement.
{"material": "amorphous Al₆₂Si₃₁Hf₇ oxide", "family": "amorphous high-κ oxides", "design": {"base": "Al", "second": "Si", "second_percent": 31, "third": "Hf", "third_percent": 7, "fourth": null, "fourth_percent": 0, "nitrogen": 0}, "nominal_atomic_percent": {"Al": 23.05, "Hf": 2.6, "O": 62.83, "Si": 11.52}, "method": "One cell of this glass, which learned potentials quenched from the melt and DFT then relaxed. One cell's values scatter about the glass's. Springs kept the hot anions from pairing. So fast a quench leaves more disorder than a real glass has, and the composition may really crystallise or unmix. VASP then calculated the cells in r²SCAN+rVV10 at one k-point, without spin. A cell counts as relaxed if no force is over 0.15 eV/Å. A learned potential proposes how the ions follow a strain or a field, and directions in which it slides are pinned. That can leave one cell's modulus a fifth too high. The moduli are Voigt's averages, an upper bound. Neighbours are counted within 1.32 times the cation's usual distance to its three nearest anions, and their means are over the cations. The mean bond length averages each kind of bond's median. The formation energy is from the elements' crystals and molecules, whose runs had their own cutoff and k-meshes, with no correction. The electrons' responses are plain r²SCAN's. The spectrum is of independent electrons on a finer mesh, with the empty bands raised by HSE06's shift. Tauc's line is fitted where α is 30,000 to 200,000 per cm, and no gap is given where it ends well below the cells' lowest transitions. The index is at 633 nm, from ε∞ in a finite field, with that spectrum's dispersion.", "check_against_measurements": {"summary": "Against measurements on dense films and bulk glasses of oxides and oxynitrides, this method's mean error, and its root-mean-square error in a change, were: density 1% low and 5% (45 cases); Young's modulus 18% low and 21% (29 cases); index 1% high and 3% (34 cases); dielectric constant κ 3% low and 37% (76 cases); Tauc gap 13% low and 23% (31 cases, and 1 with no value). Over amorphous materials of all sorts, they were 1% high and 2% for 50 bond lengths, and 1% high and 13% for 53 coordination numbers. No formation energy or thermal conductivity was compared.", "properties": {"density": {"bar": "met", "least_change_taken_as_resolved": "12%"}, "Young's modulus": {"bar": "missed, with an error in a change of 21% (23% among films), against a bar of 11% and 64% for predicting no change", "least_change_taken_as_resolved": "26%"}, "refractive index": {"bar": "missed, with an error in a change of 4.1% among films, against a bar of 3.5% and 19% for predicting no change", "least_change_taken_as_resolved": "7%"}, "dielectric constant κ": {"bar": "missed, with an error in a change of 37% (45% among films), against a bar of 15% and 90% for predicting no change", "least_change_taken_as_resolved": "57%"}, "Tauc gap": {"bar": "missed, with an error in a change of 23%, against a bar of 9% and 39% for predicting no change", "least_change_taken_as_resolved": "26%"}, "mean bond length": {"bar": "missed, with an error in a change of 2.7% among films, against a bar of 2% and 22% for predicting no change", "least_change_taken_as_resolved": "4%"}, "mean coordination number": {"bar": "missed, with an error in a change of 13% (15% among films), against a bar of 10% and 69% for predicting no change", "least_change_taken_as_resolved": "17%"}}}, "atoms_in_the_cell": {"Al": 24, "Hf": 2, "O": 64, "Si": 12}, "density_g_per_cm3": 3.287, "youngs_modulus_gpa": 139.504, "mean_coordination": 4.526, "mean_bond_length_angstrom": 1.795, "formation_energy_ev_per_atom": -3.149, "bulk_modulus_gpa": 100.335, "shear_modulus_gpa": 54.998, "failures": [], "structure_from_the_learned_potential": {"cubic_cell_side_angstrom": 10.624, "positions_angstrom": {"Al": [[1.701, 4.651, 7.994], [5.97, 7.597, 10.313], [8.4, 8.686, 10.032], [4.348, 4.397, 7.075], [8.127, 5.61, 0.574], [2.552, 5.138, 4.803], [4.156, 3.381, 2.625], [5.448, 8.653, 2.579], [9.648, 5.114, 8.227], [4.495, 0.679, 4.217], [7.534, 10.222, 1.512], [7.808, 1.599, 3.964], [9.413, 7.764, 2.341], [8.848, 1.382, 9.945], [5.494, 5.864, 4.406], [5.11, 5.453, 1.331], [10.251, 2.538, 1.829], [7.629, 4.411, 5.976], [4.363, 6.875, 8.376], [1.835, 2.321, 3.45], [7.135, 2.813, 1.282], [10.599, 0.856, 4.944], [6.421, 10.429, 9.056], [8.487, 4.823, 3.42]], "Hf": [[6.677, 4.104, 9.01], [4.25, 0.564, 1.12]], "O": [[4.395, 10.032, 3.001], [7.692, 1.269, 2.189], [4.818, 3.156, 8.612], [4.775, 7.691, 6.909], [0.513, 9.934, 5.458], [5.05, 7.635, 4.216], [1.342, 3.097, 1.663], [1.378, 8.515, 7.563], [7.039, 9.376, 3.132], [9.984, 1.54, 0.523], [0.482, 7.785, 2.197], [1.74, 1.598, 5.265], [8.882, 0.205, 4.345], [8.607, 6.158, 2.156], [5.619, 5.996, 9.365], [9.819, 2.06, 5.916], [2.686, 8.402, 5.34], [8.813, 9.019, 1.208], [9.477, 1.263, 8.373], [7.208, 5.593, 4.635], [9.153, 5.502, 6.54], [1.239, 5.137, 6.031], [2.783, 3.483, 6.903], [6.475, 0.48, 7.451], [3.265, 1.968, 10.57], [3.296, 5.593, 7.964], [10.044, 5.139, 4.146], [3.096, 1.209, 7.854], [4.769, 9.922, 5.613], [6.345, 0.899, 4.72], [0.154, 1.75, 3.355], [7.688, 7.158, 10.578], [8.555, 4.979, 9.568], [0.19, 7.377, 5.603], [7.428, 2.504, 10.141], [5.471, 2.409, 1.829], [1.263, 5.549, 1.172], [7.334, 9.266, 5.756], [1.876, 4.106, 9.688], [3.633, 4.41, 1.129], [8.729, 3.641, 1.947], [7.89, 3.288, 4.478], [0.451, 6.138, 8.431], [5.052, 0.683, 9.678], [6.59, 4.601, 0.668], [2.206, 6.317, 3.621], [5.18, 4.861, 2.997], [8.156, 3.392, 7.477], [2.988, 7.47, 1.47], [4.203, 5.275, 5.471], [6.664, 8.72, 9.108], [0.022, 3.667, 7.92], [5.535, 7.167, 1.445], [5.85, 9.721, 1.014], [4.222, 1.854, 5.512], [1.502, 7.928, 10.025], [4.137, 7.967, 9.774], [2.791, 3.738, 3.807], [3.416, 1.615, 2.886], [7.865, 10.549, 10.174], [9.066, 8.129, 3.996], [2.925, 9.903, 0.5], [9.717, 8.334, 8.986], [6.147, 4.643, 7.039]], "Si": [[1.173, 8.598, 5.949], [3.96, 1.813, 9.133], [4.269, 8.331, 5.547], [1.68, 6.757, 2.187], [10.454, 5.831, 5.516], [8.154, 9.334, 4.355], [2.852, 8.365, 0.124], [2.886, 1.94, 6.386], [6.299, 10.48, 6.023], [9.588, 2.497, 7.403], [2.026, 4.218, 0.63], [0.559, 7.776, 8.742]]}}, "structure_relaxed_by_dft": {"cubic_cell_side_angstrom": 10.611, "positions_angstrom": {"Al": [[1.698, 4.654, 7.974], [5.967, 7.597, 10.306], [8.387, 8.679, 10.019], [4.343, 4.394, 7.069], [8.116, 5.601, 0.569], [2.55, 5.13, 4.798], [4.153, 3.375, 2.628], [5.437, 8.633, 2.572], [9.635, 5.114, 8.221], [4.488, 0.682, 4.216], [7.526, 10.206, 1.516], [7.8, 1.6, 3.96], [9.395, 7.751, 2.343], [8.841, 1.372, 9.929], [5.488, 5.858, 4.396], [5.106, 5.443, 1.32], [10.239, 2.539, 1.825], [7.616, 4.411, 5.969], [4.364, 6.871, 8.372], [1.83, 2.317, 3.446], [7.125, 2.802, 1.279], [10.585, 0.856, 4.93], [6.412, 10.423, 9.056], [8.474, 4.813, 3.417]], "Hf": [[6.67, 4.094, 8.998], [4.251, 0.564, 1.128]], "O": [[4.4, 10.024, 2.995], [7.679, 1.262, 2.185], [4.808, 3.152, 8.609], [4.773, 7.677, 6.9], [0.519, 9.921, 5.423], [5.044, 7.625, 4.209], [1.339, 3.104, 1.668], [1.381, 8.517, 7.546], [7.025, 9.358, 3.131], [9.977, 1.544, 0.516], [0.476, 7.777, 2.2], [1.733, 1.596, 5.261], [8.872, 0.201, 4.334], [8.6, 6.144, 2.153], [5.613, 5.988, 9.361], [9.798, 2.06, 5.898], [2.687, 8.396, 5.321], [8.804, 9.007, 1.211], [9.47, 1.259, 8.357], [7.202, 5.594, 4.626], [9.139, 5.492, 6.533], [1.242, 5.13, 6.027], [2.78, 3.482, 6.898], [6.466, 0.496, 7.454], [3.25, 1.976, 10.578], [3.294, 5.592, 7.959], [10.035, 5.12, 4.138], [3.08, 1.206, 7.858], [4.767, 9.911, 5.609], [6.341, 0.9, 4.715], [0.149, 1.75, 3.349], [7.685, 7.149, 10.565], [8.555, 4.962, 9.567], [0.193, 7.364, 5.595], [7.413, 2.487, 10.124], [5.461, 2.399, 1.829], [1.266, 5.551, 1.16], [7.329, 9.26, 5.763], [1.868, 4.102, 9.665], [3.631, 4.405, 1.129], [8.713, 3.625, 1.951], [7.871, 3.287, 4.475], [0.454, 6.137, 8.407], [5.04, 0.682, 9.678], [6.586, 4.587, 0.665], [2.203, 6.307, 3.618], [5.182, 4.849, 2.99], [8.141, 3.387, 7.472], [2.989, 7.476, 1.476], [4.2, 5.268, 5.462], [6.656, 8.714, 9.091], [0.02, 3.668, 7.904], [5.532, 7.154, 1.445], [5.845, 9.698, 1.006], [4.223, 1.853, 5.515], [1.508, 7.911, 10.009], [4.137, 7.964, 9.766], [2.791, 3.73, 3.805], [3.405, 1.604, 2.889], [7.857, 10.534, 10.168], [9.044, 8.101, 4.0], [2.914, 9.905, 0.498], [9.709, 8.333, 8.975], [6.138, 4.633, 7.032]], "Si": [[1.176, 8.588, 5.93], [3.943, 1.815, 9.137], [4.268, 8.318, 5.538], [1.68, 6.755, 2.185], [10.44, 5.818, 5.508], [8.142, 9.317, 4.356], [2.85, 8.366, 0.124], [2.88, 1.937, 6.385], [6.292, 10.477, 6.025], [9.576, 2.496, 7.388], [2.028, 4.21, 0.621], [0.563, 7.772, 8.726]]}}, "run_times": ["melt and quench on the learned potential PET-MAD-S 1.6 (with VASP's single points, to correct its pressure), 6 runs (97 to 102 atoms): 2,826 to 8,153 s each on 4 vCPUs (AMD EPYC, Intel Xeon).", "r²SCAN+rVV10 relaxation in VASP, 6 runs (97 to 102 atoms): 194 to 546 s each on 16 vCPUs (AMD EPYC, Intel Xeon).", "r²SCAN response to a field in VASP, 4 runs (97 to 102 atoms): 421 to 845 s each on 16 vCPUs (AMD EPYC, Intel Xeon).", "r²SCAN response to a field in VASP (again, by damped steps, as the Born charges had missed their sum rule) (97 atoms): 847 s on 16 vCPUs (AMD EPYC).", "r²SCAN+rVV10 force constants in VASP, 4 runs (97 to 102 atoms): 328 to 511 s each on 16 vCPUs (AMD EPYC).", "r²SCAN+rVV10 elastic constants in VASP, 6 runs (97 to 102 atoms): 535 to 1,375 s each on 16 vCPUs (AMD EPYC, Intel Xeon).", "HSE06 levels in VASP, 4 runs (97 to 102 atoms): 68 to 185 s each on 16 vCPUs (AMD EPYC, Intel Xeon).", "r²SCAN optical spectrum in VASP, 4 runs (97 to 102 atoms): 282 to 601 s each on 16 vCPUs (AMD EPYC, Intel Xeon)."]}